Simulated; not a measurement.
{"formula": "Sr(OH)Cl·4H2O", "space_group": "P-1", "property": "dielectric response", "method": {"name": "r²SCAN perturbation theory for the field, and r²SCAN+rVV10 finite displacements for the vibrations, at 0 K", "program": "dft"}, "notes": ["Any group that turns in the real crystal, and would add to the static permittivity, is held here in one orientation.", "The indices and the reflectance, at normal incidence, hold well below the gap and above the vibrations, and the polarisability is by Clausius and Mossotti's relation. A single permittivity is a mean over directions, and the single index and the reflectance follow from the mean electronic permittivity. The principal indices are listed lowest first, and the birefringence is their spread.", "Tensors have x along a and y in the plane of a and b, and a Born tensor is that of the atom at its site's listed position, with a row for each direction of the field. An element's sites are numbered in the structure's order.", "The listed frequencies are harmonic, at Γ and transverse, with each degenerate set given once. Stability away from Γ wasn't calculated.", "The remaining notes are on the crystal's structure and ground state.", "The gap in r²SCAN+rVV10 is typically 20 to 30% too narrow, by our tests."], "caution": "Some of these results are doubtful; see the notes after them.", "values": {"static_permittivity": 8.12, "electronic_permittivity": 2.42, "ionic_permittivity": 5.69, "refractive_index": 1.56, "principal_refractive_indices": [1.537, 1.564, 1.57], "birefringence": 0.033, "reflectance_below_the_gap": 0.047, "electronic_polarisability_Å3_per_formula_unit": 11.9, "static_permittivity_tensor": [[8.07, 0.69, 1.01], [0.69, 4.62, 0.35], [1.01, 0.35, 11.7]], "electronic_permittivity_tensor": [[2.46, 0.03, 0], [0.03, 2.37, 0], [0, 0, 2.45]], "born_charges_e": [{"site": "Sr", "mean": 2.41, "tensor": [[2.38, -0.01, 0], [-0.01, 2.52, -0.01], [0, -0.01, 2.34]]}, {"site": "O1", "mean": -1.23, "tensor": [[-1.27, -0.02, 0.12], [0.02, -0.9, 0], [0.18, -0.05, -1.51]]}, {"site": "O2", "mean": -1.21, "tensor": [[-1.45, 0.01, -0.21], [0.03, -0.9, 0], [-0.25, 0.04, -1.29]]}, {"site": "O3", "mean": -1.34, "tensor": [[-1.45, -0.16, 0.2], [-0.1, -0.95, 0.09], [0.15, 0.12, -1.62]]}, {"site": "O4", "mean": -1.21, "tensor": [[-1.41, 0.12, -0.07], [0.08, -1.01, 0.04], [-0.03, -0.02, -1.2]]}, {"site": "O5", "mean": -1.54, "tensor": [[-1.89, -0.07, 0.13], [-0.04, -0.82, 0.03], [0.13, 0.02, -1.91]]}, {"site": "H1", "mean": 0.47, "tensor": [[0.42, 0.02, 0.16], [-0.03, 0.45, 0.17], [0.15, 0.19, 0.55]]}, {"site": "H2", "mean": 0.53, "tensor": [[0.63, 0.39, -0.15], [0.35, 0.62, -0.19], [-0.13, -0.19, 0.33]]}, {"site": "H3", "mean": 0.47, "tensor": [[0.33, -0.11, 0.03], [-0.15, 0.47, -0.16], [0.05, -0.21, 0.63]]}, {"site": "H4", "mean": 0.75, "tensor": [[0.82, 0.03, -0.61], [0.03, 0.27, -0.07], [-0.64, -0.07, 1.17]]}, {"site": "H5", "mean": 0.78, "tensor": [[0.5, -0.03, -0.54], [-0.02, 0.25, -0.01], [-0.48, 0, 1.59]]}, {"site": "H6", "mean": 0.74, "tensor": [[1.4, 0.07, 0.48], [0.07, 0.24, 0.05], [0.49, 0.06, 0.57]]}, {"site": "H7", "mean": 0.69, "tensor": [[1.07, 0.01, 0.54], [0.02, 0.28, -0.01], [0.51, -0.03, 0.72]]}, {"site": "H8", "mean": 0.52, "tensor": [[0.58, -0.29, -0.15], [-0.27, 0.59, 0.03], [-0.18, 0.1, 0.39]]}, {"site": "H9", "mean": 0.34, "tensor": [[0.46, 0.13, 0.06], [0.14, 0.23, 0.05], [0.06, 0.05, 0.31]]}, {"site": "Cl", "mean": -1.18, "tensor": [[-1.13, -0.08, 0.01], [-0.12, -1.34, -0.01], [0, 0, -1.06]]}], "infrared_active_frequencies_cm-1": [66, 96, 127, 138, 175, 179, 190, 205, 213, 222, 228, 237, 254, 275, 285, 331, 350, 379, 493, 516, 544, 589, 646, 694, 716, 743, 797, 849, 911, 937, 1049, 1132, 1654, 1666, 1700, 1718, 2650, 2807, 3002, 3135, 3486, 3567, 3633, 3660, 3714], "permittivity_that_each_adds": [2.02, 0.91, 0.41, 0.6, 0.06, 0.04, 0.05, 0.04, 0.03, 0.08, 0.06, 0.09, 0.0, 0.04, 0.01, 0.2, 0.04, 0.16, 0.2, 0.17, 0.01, 0.03, 0.02, 0.03, 0.08, 0.02, 0.01, 0.03, 0.06, 0.01, 0.02, 0.0, 0.0, 0.0, 0.0, 0.0, 0.08, 0.02, 0.03, 0.02, 0.01, 0.01, 0.0, 0.0, 0.0], "other_optical_frequencies_cm-1": [78, 85, 91, 106, 114, 127, 133, 150, 175, 193, 205, 207, 213, 227, 237, 248, 267, 292, 334, 354, 386, 486, 518, 563, 582, 628, 652, 711, 741, 786, 854, 912, 942, 1047, 1129, 1660, 1682, 1694, 1715, 2637, 2817, 2994, 3137, 3487, 3570, 3635, 3665, 3714], "highest_polar_longitudinal_frequency_cm-1": 3717}, "structure": {"cell": {"a": 5.94, "b": 7.181, "c": 7.618, "alpha": 89.89, "beta": 72.02, "gamma": 88.76}, "sites": [["Sr", "2i", 0.1729, 0.4488, 0.2158], ["O", "2i", 0.1449, 0.6656, 0.9354], ["O", "2i", 0.1786, 0.669, 0.4989], ["O", "2i", 0.1943, 0.3123, 0.6844], ["O", "2i", 0.4611, 0.3272, 0.903], ["O", "2i", 0.4789, 0.2997, 0.351], ["H", "2i", 0.1123, 0.7931, 0.9797], ["H", "2i", 0.1179, 0.1914, 0.7033], ["H", "2i", 0.153, 0.7935, 0.4576], ["H", "2i", 0.2947, 0.674, 0.8275], ["H", "2i", 0.3053, 0.3112, 0.5523], ["H", "2i", 0.3152, 0.682, 0.5501], ["H", "2i", 0.365, 0.3193, 0.8169], ["H", "2i", 0.4626, 0.7952, 0.1031], ["H", "2i", 0.4549, 0.1701, 0.3283], ["Cl", "2i", 0.1633, 0.0084, 0.2125]], "relaxed_in": "r²SCAN+rVV10", "starting_structure": "a calculated one from the Materials Project"}, "ground_state": {"method": "r²SCAN+rVV10", "program": "dft", "energy_above_hull_meV_per_atom": 0, "magnetic_order": "none"}, "notes_on_the_results": {"notes": ["Light that passes straight through the layers has indices of 1.564 and 1.568, which differ by 0.004.", "For a field straight across the layers the static permittivity is 4.63. Of the 5.69 that the ions add to the mean permittivity, 2.02 comes from the vibration at 66 cm⁻¹ (kinetic energy 79% Cl), 0.91 from that at 96 cm⁻¹ (70% Cl, 16% Sr and 12% O) and 0.60 from that at 138 cm⁻¹ (40% Sr, 37% Cl and 20% O). The polar vibrations' mean frequency, weighted by what each adds and taken over inverse squares, is 95 cm⁻¹.", "The lowest optical vibration's kinetic energy is 79% Cl, and the highest one's 94% H.", "A proton lies in a short hydrogen bond, which harmonic vibrations describe poorly.", "The structure's symmetry forbids piezoelectricity."], "on_the_method": {"known_error": "In our tests against measurements, in r²SCAN, electronic permittivities of main-group and closed-shell compounds were typically 4% too high (65 crystals), and static ones under 20 were 4% off (85, mostly measured at room temperature), but no tested crystal was molecular or hydrogen-bonded."}}, "run_times": {"this_property": ["r²SCAN+rVV10 finite-difference Γ-point phonons with their ground state (32 atoms, 36 k-points): 8.5 min on 16 vCPUs (Intel Xeon).", "r²SCAN DFPT permittivity and Born charges with their ground state (32 atoms, 36 k-points, further k-points of its own for the field's response): 15 s on 16 vCPUs (Intel Xeon).", "Together these used 2.3 vCPU-hours."]}}